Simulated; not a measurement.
{"formula": "WMoSe2S2", "space_group": "P3m1", "property": "lattice thermal conductivity", "of": {"temperature_K": 300}, "method": {"name": "the phonons' Boltzmann equation with three-phonon, four-phonon and isotope scattering, and wave-like tunnelling between branches, on forces from r²SCAN+rVV10", "program": "The DFT code, phono3py 4.13 and FourPhonon 1.3, with our own scripts for the force constants", "known_error": "In our test of r²SCAN+rVV10 near 300 K on 14 crystals of layers or chains, and none of molecules, it was typically a factor of 1.4 from the measured value, and mostly too high."}, "notes": ["W and Mo are ordered here on sites with like surroundings, over which a real sample may mix them at random. The conductivity is the ordered model's. Scattering by disorder is left out, so the disordered alloy's may be several times lower, above all where it mixes unlike masses.", "The conductivity is a mean over directions, for the perfect lattice as it is at 0 K, whether or not that survives to this temperature.", "The force constants were fitted to the forces in 118 randomly displaced supercells, with Born charges found by perturbation theory with r²SCAN.", "Across weak bonds the value is the least sure: in three layered crystals, other random supercells moved it by 11 to 24%, and the ratio of the best direction to the worst by up to 37%.", "The strongest bonds set the cubic forces' share, which says little of a loosely held atom.", "The carriers' medians are weighted by the heat that each mode carries, and that of the free path needn't be the product of the other two. These medians follow whichever modes still carry the heat, so more scattering can raise them.", "The carriers' speed along a direction is only its part that way, and the figures that name no direction are of the mean.", "Branches are counted from the lowest at each wavevector.", "The phonons' mesh has 675 wavevectors, and a listed mode's share of the heat is that of all its equivalent wavevectors together. The modes nearest Γ also stand for the longer waves that the mesh misses, so their shares, and those of the lowest frequencies, depend on the mesh.", "The grains' walls are taken to scatter every phonon. The values by axis within one grain include tunnelling.", "An element's sites are numbered in the order in which the structure lists them.", "Wavevectors q are in the reciprocal axes of the conventional cell.", "The values leave out spin–orbit coupling.", "The remaining notes are on the crystal's structure and ground state.", "With spin–orbit coupling a gap in r²SCAN+rVV10 is usually too narrow, so it needn't be nearer the real one than the gap without."], "caution": "Some of these results are doubtful; see the notes after them.", "values": {"conductivity_W_per_m_K": 54, "conductivity_by_axis_W_per_m_K": {"a": 81, "b": 81, "c": 0.97}, "isotopically_pure_conductivity_W_per_m_K": 64, "conductivity_in_100_nm_grains_W_per_m_K": 20, "conductivity_by_axis_within_one_100_nm_grain_W_per_m_K": {"a": 30, "b": 30, "c": 0.31}, "frequency_below_which_heat_is_carried_in_100_nm_grains_cm-1": {"50%": 103, "90%": 158}, "percent_of_heat_by_the_lowest_three_branches_in_100_nm_grains": 22, "lattice_thermal_diffusivity_mm2_per_s": 29, "isochoric_heat_capacity_MJ_per_m3_K": 1.89, "heat_carriers": {"median_free_path_nm": 180, "median_speed_km_per_s": 2.9, "median_lifetime_ps": 45, "percent_of_heat_capacity_that_carries_half_the_heat": 4.9}, "heat_carriers_along_the_best_direction": {"median_speed_km_per_s": 2.5, "median_lifetime_ps": 45, "percent_of_heat_capacity_that_carries_half_the_heat": 3.0}, "heat_carriers_along_the_worst_direction": {"median_speed_km_per_s": 1.4, "median_lifetime_ps": 120, "percent_of_heat_capacity_that_carries_half_the_heat": 0.04}, "frequency_below_which_heat_is_carried_cm-1": {"50%": 88, "90%": 138}, "percent_of_heat_by_frequency_cm-1": {"0 to 20": 2, "20 to 40": 7, "40 to 60": 18, "60 to 80": 15, "80 to 100": 16, "100 to 120": 20, "120 to 140": 13, "140 to 160": 5, "over 160": 4}, "percent_of_heat_by_branch": {"1": 8, "2": 7, "3": 7, "4": 8, "5": 6, "6": 9, "7 to 36": 55}, "modes_that_carry_the_most_heat": [{"branch": 1, "at": "q = (1/15, 0, 0)", "equivalent_wavevectors": 6, "frequency_cm-1": 14, "speed_km_per_s": 2.1, "lifetime_ps": 190, "percent_of_heat": 1.0}, {"branch": 12, "at": "q = (1/15, 1/15, 1/3)", "equivalent_wavevectors": 12, "frequency_cm-1": 88, "speed_km_per_s": 5.7, "lifetime_ps": 41, "percent_of_heat": 1.0}, {"branch": 10, "at": "q = (1/15, 2/15, 1/3)", "equivalent_wavevectors": 12, "frequency_cm-1": 104, "speed_km_per_s": 3.8, "lifetime_ps": 69, "percent_of_heat": 0.9}, {"branch": 10, "at": "q = (2/15, 1/15, 1/3)", "equivalent_wavevectors": 12, "frequency_cm-1": 104, "speed_km_per_s": 3.8, "lifetime_ps": 69, "percent_of_heat": 0.9}, {"branch": 10, "at": "q = (2/15, 1/15, 0)", "equivalent_wavevectors": 12, "frequency_cm-1": 104, "speed_km_per_s": 3.8, "lifetime_ps": 66, "percent_of_heat": 0.9}, {"branch": 8, "at": "q = (1/15, 0, 0)", "equivalent_wavevectors": 6, "frequency_cm-1": 42, "speed_km_per_s": 4.0, "lifetime_ps": 74, "percent_of_heat": 0.9}, {"branch": 9, "at": "q = (1/15, 1/15, 1/3)", "equivalent_wavevectors": 12, "frequency_cm-1": 67, "speed_km_per_s": 4.1, "lifetime_ps": 64, "percent_of_heat": 0.9}, {"branch": 10, "at": "q = (1/15, 1/15, 1/3)", "equivalent_wavevectors": 12, "frequency_cm-1": 73, "speed_km_per_s": 4.7, "lifetime_ps": 40, "percent_of_heat": 0.9}], "heat_capacity_weighted_anharmonic_linewidth_percent_of_frequency": 0.21, "cubic_forces_at_classical_thermal_displacements_percent_of_harmonic": 12, "four_phonon_percent_of_heat_carrying_phonons_scattering": 3, "tunnelling_percent_of_conductivity": 0}, "structure": {"cell": {"a": 3.234, "c": 25.594}, "sites": [["W", "1a", 0, 0, 0], ["W", "1b", "1/3", "2/3", 0.2505], ["Mo", "1a", 0, 0, 0.5002], ["Mo", "1b", "1/3", "2/3", 0.7497], ["Se", "1a", 0, 0, 0.1845], ["Se", "1a", 0, 0, 0.3165], ["Se", "1a", 0, 0, 0.684], ["Se", "1a", 0, 0, 0.8154], ["S", "1b", "1/3", "2/3", 0.0602], ["S", "1b", "1/3", "2/3", 0.4402], ["S", "1b", "1/3", "2/3", 0.5603], ["S", "1b", "1/3", "2/3", 0.9398]], "relaxed_in": "r²SCAN+rVV10", "starting_structure": "a calculated one from the Alexandria database"}, "ground_state": {"method": "r²SCAN+rVV10", "program": "dft", "energy_above_hull_meV_per_atom": 29, "magnetic_order": "none"}, "notes_on_the_results": {"notes": ["The conductivity would be 4% higher without four-phonon scattering, and 24% lower in the relaxation-time approximation.", "Our own correction for the longest sound waves, which phono3py's mesh samples poorly, gives 3% of the conductivity.", "By the fitted force constants, the lowest optical mode at Γ is 16 cm⁻¹, moving the atoms mostly perpendicular to c, with 52% of its kinetic energy on Se (14% on Se4 and 14% on Se3), 30% on W (28% on W2) and 17% on Mo (17% on Mo2); and the lowest mode of the waves that double the cell, at A, is 9 cm⁻¹, moving the atoms mostly perpendicular to c, with 55% of its kinetic energy on W (32% on W2 and 23% on W1), 29% on Se (14% on Se1 and 14% on Se2) and 11% on S. Under 40 cm⁻¹ the fit can be off by tens of cm⁻¹, and can hide a weak instability. A mode can be low because its atoms are heavy, so these shares needn't show which atom is held most loosely.", "In its harmonic spectrum, by frozen waves, a mode at Γ or on the zone's boundary is too soft, beside the calculation's noise, to be sure of its frequency or that it's real.", "The remaining notes are on the crystal's structure and ground state.", "The crystal's relaxation moved far from the starting structure.", "At its size, the gap in r²SCAN+rVV10 is typically 20 to 40% too narrow, by our tests, and can be under half the real one."]}, "run_times": {"this_property": ["Drawing of randomly displaced supercells: 2 s on 4 vCPUs (AMD EPYC).", "r²SCAN+rVV10 single point, 122 runs: from 8 s (36 atoms, 10 k-points) to 62 s (60 atoms, 10 k-points) on 16 vCPUs, summing to 44 min.", "r²SCAN DFPT permittivity and Born charges with their ground state (12 atoms, 225 k-points, further k-points of its own for the field's response): 60 s on 16 vCPUs (Intel Xeon).", "phono3py and FourPhonon, phonon Boltzmann transport with three-phonon scattering and randomly sampled four-phonon processes, after a fit of force constants to given forces (12 atoms, 675 three-phonon q-points): 4.7 min on 16 vCPUs (AMD EPYC).", "Together these used 13 vCPU-hours."]}}